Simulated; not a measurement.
{"formula": "AuBrF2", "space_group": "Pnna", "property": "relaxed structure and formation energy", "method": {"name": "r²SCAN+rVV10", "program": "our DFT code", "known_error": "On crystals of molecules or chains in our tests, it missed measured formation enthalpies by 0.07 eV per atom and volumes by 3% on average; but in 131 F-rich crystals, r²SCAN+rVV10, mostly without a U, made every volume smaller than the measured one, by 6% on average. Its competing phases and elements may have used any of our builds. Put on one zero, their energies agreed within 0.13 meV per atom in nine of ten, but about one magnetic run in fifty ended in another state."}, "notes": ["A learned potential took the relaxation's first steps, and DFT finished it. No distortion of lower symmetry was looked for, except any that an order of spins or orbitals brings, so the crystal may be unstable against one.", "The values with spin–orbit coupling rest on a further run, with no atom moved. All the others leave it out. In our tests on six compounds, our DFT code and VASP differed by 0.01 eV per atom on average in the coupling's effect on the formation energy.", "The hull is built from a list of measured and predicted phases of these elements, in the same method. Most of those were relaxed by a learned potential and then loosely by DFT, which in a few left the potential's cell as it was.", "In our tests the cohesive energies of 22 transition metals missed by 0.4 eV per atom on average, and a compound carries its elements' errors in proportion.", "The formation energy is relative to fcc Au, solid Br₂ and F₂ molecules.", "Our list of phases has no other structure of this formula, so none was compared.", "In our tests on compounds of Rh, Ir, Pd, Pt or Au with oxygen or a halogen, the gap in r²SCAN+rVV10 was typically 30 to 50% narrower than HSE06's, which may itself be too wide."], "values": {"formation_energy_eV_per_atom": -0.867, "energy_above_hull_meV_per_atom": 0, "cohesive_energy_eV_per_atom": 2.63, "band_gap_eV": 1.86, "gap_is_direct": true, "least_direct_gap_eV": 1.86, "density_g_per_cm3": 7.02, "volume_Å3_per_atom": 18.63, "magnetic_order": "none", "formation_energy_with_spin_orbit_eV_per_atom": -0.883, "band_gap_with_spin_orbit_eV": 1.84, "least_direct_gap_with_spin_orbit_eV": 1.84, "dimensions_of_bonding": 1, "is_polar": false, "nearest_neighbours_Å": {"Au–F": 1.95, "Au–Br": 2.41}, "neighbours": {"Au": "2 F at 1.95 Å (88° apart) and 2 Br at 2.41 Å [AuF₂Br₂ square, angles 88 to 95°]", "Br": "2 Au at 2.41 Å (107° apart)", "F": "1 Au at 1.95 Å"}, "shortest_distances_of_other_pairs_Å": {"Au–Au": 3.88}, "lowest_mixture_of_other_formulas": [{"formula": "AuF3", "space_group": "P6_122", "share_of_atoms": 0.667, "formation_energy_eV_per_atom": -1.153, "structure_is_from": "the Materials Project"}, {"formula": "AuBr3", "space_group": "P2_1/c", "share_of_atoms": 0.333, "formation_energy_eV_per_atom": -0.172, "structure_is_from": "the Materials Project"}], "energy_above_that_mixture_meV_per_atom": -41}, "structure": {"cell": {"a": 7.338, "b": 4.211, "c": 9.644}, "sites": [["Au", "4c", 0.25, 0, 0.0813], ["Br", "4d", 0.054, 0.25, 0.25], ["F", "8e", 0.1162, 0.2198, 0.9355]], "relaxed_in": "r²SCAN+rVV10", "before_relaxation": {"source": "a calculated one from the Open Quantum Materials Database", "space_group": "Pnna", "cell": {"a": 7.306, "b": 4.253, "c": 9.372}, "sites": [["Au", "4c", 0.25, 0, 0.0773], ["Br", "4d", 0.0507, 0.25, 0.25], ["F", "8e", 0.114, 0.2241, 0.9241]]}}, "notes_on_the_results": {"notes": ["Through its 2 Br and 2 F, Au shares corners with 2 Au (Au–Br–Au 107°).", "The strongest bonds, judged by their lengths, form chains, and the shortest contact between those is F–F at 2.81 Å.", "The relaxed crystal is itself among the listed phases, one from OQMD.", "No moments survive from a start with parallel spins.", "The band gap is direct, at Γ."]}, "run_times": {"relaxation_and_ground_state": ["The learned potential PET-MAD, first guess at the structure, which DFT may not use (16 atoms): 10 s on 4 vCPUs (Intel Xeon).", "Our DFT code, r²SCAN+rVV10 single point, 2 runs (16 atoms): 15 s (24 k-points) and 37 s (36 k-points, spin-polarised) on 4 vCPUs (Intel Xeon).", "Our DFT code, r²SCAN+rVV10 relaxation, 3 runs (16 atoms): from 6 s (36 k-points, 2 steps) to 13 s (126 k-points, 2 steps) on 16 vCPUs (Intel Xeon), summing to 31 s.", "Our DFT code, r²SCAN+rVV10 single point with band energies (16 atoms, 36 k-points, bands at 67 k-points): 7 s on 16 vCPUs (Intel Xeon).", "Our DFT code, r²SCAN+rVV10 single point with band energies (16 atoms, 36 k-points, bands at 4 k-points): 20 s on 4 vCPUs (Intel Xeon).", "Our DFT code, r²SCAN+rVV10+SOC single point with band energies (16 atoms, 24 k-points, bands at 12 k-points): 9 s on 16 vCPUs (Intel Xeon).", "Together these used 18 vCPU-minutes."]}}